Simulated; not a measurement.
{"formula": "MnGa2F6", "space_group": "C2/c", "property": "electronic permittivity and Born charges", "method": {"name": "HSE06 perturbation theory, with the ions held, on the structure from r²SCAN+U (U = 1.7 eV on Mn), in its magnetic order", "program": "dft", "known_error": "In our tests of HSE06 on 15 magnetic insulators, beside four in which it gave no value or didn't finish, the electronic permittivity was typically 6% from the measured one, and no crystal's mean error was much over 10%, except in two compounds of Eu, whose values were 20 and 51% too high."}, "notes": ["The indices and the reflectance, at normal incidence, hold well below the gap and above the vibrations, and the polarisability is by Clausius and Mossotti's relation. A single permittivity is a mean over directions, and the single index and the reflectance follow from the mean electronic permittivity. The principal indices are listed lowest first, and the birefringence is their spread.", "Tensors have x along a and y in the plane of a and b, and a Born tensor is that of the atom at its site's listed position, with a row for each direction of the field. An element's sites are numbered in the structure's order.", "The structure's stability wasn't tested in HSE06.", "The remaining notes are on the crystal's structure and ground state.", "In our tests on five chlorides and bromides, the gap in r²SCAN with a U was up to 1.5 eV too narrow. We have tested no fluoride, whose gap may be several eV too narrow.", "r²SCAN+U can choose the wrong magnetic order, or give one to a crystal that really has none."], "values": {"electronic_permittivity": 2.32, "refractive_index": 1.52, "principal_refractive_indices": [1.505, 1.509, 1.56], "birefringence": 0.055, "reflectance_below_the_gap": 0.043, "electronic_polarisability_Å3_per_formula_unit": 9.83, "electronic_permittivity_tensor": [[2.26, 0, 0], [0, 2.28, 0], [0, 0, 2.43]], "born_charges_e": [{"site": "Mn", "mean": 2.5, "tensor": [[2.72, 0, 0.16], [0, 2.2, 0], [-0.09, 0, 2.56]]}, {"site": "Ga", "mean": 2.2, "tensor": [[2.11, 0.03, -0.02], [0.14, 2.17, 0.18], [0.07, 0.11, 2.33]]}, {"site": "F1", "mean": -1.15, "tensor": [[-0.85, 0.06, -0.29], [0.06, -0.67, 0.03], [-0.3, 0.14, -1.94]]}, {"site": "F2", "mean": -1.16, "tensor": [[-0.97, 0.48, -0.07], [0.43, -1.7, 0.3], [-0.07, 0.29, -0.8]]}, {"site": "F3", "mean": -1.14, "tensor": [[-1.66, -0.03, 0.31], [-0.12, -0.9, -0.18], [0.35, -0.18, -0.87]]}]}, "structure": {"cell": {"a": 10.929, "b": 7.982, "c": 6.862, "beta": 116.13}, "sites": [["Mn", "4e", 0, 0.2355, 0.25], ["Ga", "8f", 0.2125, 0.1708, 0.8358], ["F", "8f", 0.0713, 0.2527, 0.5903], ["F", "8f", 0.1428, 0.0415, 0.3032], ["F", "8f", 0.1608, 0.3851, 0.2614]], "relaxed_in": "r²SCAN+U (U = 1.7 eV on Mn)", "starting_structure": "a calculated one from the Alexandria database"}, "ground_state": {"method": "r²SCAN+U", "program": "dft", "energy_above_hull_meV_per_atom": 30, "magnetic_order": "antiferromagnetic"}, "run_times": {"this_property": ["HSE06 single point (36 atoms, 6 k-points, spin-polarised): 46 s on 16 vCPUs (AMD EPYC).", "HSE06 DFPT permittivity and Born charges with their ground state (36 atoms, 6 k-points, further k-points of its own for the field's response, spin-polarised): 8.8 min on 32 vCPUs (Intel Xeon).", "Together these used 4.9 vCPU-hours."]}}